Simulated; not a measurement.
{"formula": "AgMgF6", "space_group": "P-31c", "property": "magnetic ground state among collinear orders", "method": {"name": "r²SCAN", "program": "dft", "known_error": "On insulators without a U in our tests, it told rightly whether a magnet has a net moment or is an antiferromagnet in 124 of 135, missed measured ordered moments by 0.4 μB on average, and gave an order to 9 of 22 that really have none. Its competing phases and elements may have used any of our builds. Put on one zero, their energies agreed within 0.13 meV per atom in nine of ten, but about one magnetic run in fifty ended in another state."}, "notes": ["The moments are spins alone, and a site's is that within a sphere whose radius is about 0.4 of its atom's shortest bond."], "caution": "Some of these results are doubtful; see the notes after them.", "values": {"magnetic_order": "antiferromagnetic", "kind_of_order_is_decided_in_this_method": false, "net_moment_μB_per_formula_unit": 0.0, "site_moments_μB": {"Ag": [0.4, -0.4], "F": [0.21, -0.21, 0.03, -0.03]}, "list_of_orders_from_another_structure_or_filling": [{"order": "spins opposed in none of the Ag–Ag pairs at 4.67 Å, none at 4.85 Å and all at 4.93 Å", "energy_meV_per_magnetic_atom": -0.5}, {"order": "the ground state's order (spins opposed in all of the Ag–Ag pairs at 4.67 Å, none at 4.85 Å and none at 4.93 Å)", "energy_meV_per_magnetic_atom": -0.4}, {"order": "spins opposed in none of the Ag–Ag pairs at 4.67 Å, all at 4.85 Å and half at 4.93 Å", "energy_meV_per_magnetic_atom": -0.4}, {"order": "spins opposed in all of the Ag–Ag pairs at 4.67 Å, all at 4.85 Å and half at 4.93 Å", "energy_meV_per_magnetic_atom": -0.1}, {"order": "parallel spins", "energy_meV_per_magnetic_atom": 0}]}, "structure": {"cell": {"a": 4.903, "c": 9.341}, "sites": [["Ag", "2b", 0, 0, 0], ["Mg", "2c", "1/3", "2/3", 0.25], ["F", "12i", 0.0088, 0.3315, 0.1244]], "relaxed_in": "r²SCAN", "starting_structure": "a calculated one from the Alexandria database"}, "ground_state": {"method": "r²SCAN", "program": "dft", "energy_above_hull_meV_per_atom": 40}, "notes_on_the_results": {"notes": ["By their coarse meshes of k-points, the list's energies can be several meV off.", "The runs in the list of orders had another structure, spin state or filling of the orbitals than the ground state, so their energies don't measure the coupling of its spins.", "The magnetic order is undecided, since the lowest states are too close to rank with confidence. One of them has a net moment of 1.0 μB per formula unit, and the values are for another. Spins are opposed in all of the Ag–Ag pairs at 4.67 Å and in none at 4.90 Å. The spins form alternating (001) layers, 4.7 Å apart.", "This is the lowest state found from 19 collinear starts. The list's distances and energies, per Ag, are from rougher runs with fewer k-points, on one structure close to the final one. With the two compared states relaxed and with the full k-points, this state lies 0.4 meV per Ag below parallel spins. The order that is lowest in the list has no final run to set against this one, so the pattern of the opposed spins is in doubt. The gap depends on the order: in r²SCAN and on the same k-points, another state, with a net moment of 1.0 μB per formula unit, has a gap that is 0.14 eV narrower. The list leaves out further states, from +0.8 up.", "Parallel spins gain 98 meV per Ag on leaving the crystal's symmetry, under which the electrons share a degenerate level's orbitals equally. That comes from filling some of those orbitals rather than others, together with the distortion, and mostly from the filling if the atoms hardly move. The comparison of the orders allows for it.", "A distortion to a lower symmetry strains the crystal by up to 1.4% and shifts atoms by up to 0.09 Å, which is averaged out in the structure that is given. Before that averaging, Ag has 6 F (2 at 1.92, 2 at 1.94 and 2 at 2.08 Å).", "Without a U, the gap in r²SCAN of a compound with moments on an open d shell can be several times too narrow."]}}